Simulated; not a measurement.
{"step": "Ru(Me-amd)(CO)* → Ru(Me-amd)* + CO*", "abbreviations": {"Me-amd": "N,N'-dimethylacetamidinate, C4H9N2"}, "face": "CsCl-type RuSi(110)", "about": "Part of a network of reactions for the thermal atomic layer deposition of RuSi on itself. The slab was cut from the crystal at rev-vdW-DF2's lattice (a = 2.931 Å), and is 6.3 Å thick, with its lowest 50% of atoms held and Ru and Si outermost. In rev-vdW-DF2 it had the lowest surface energy of 8 endings of 5 low-index faces that aren't polar, each in its smallest cell, at chemical potentials midway between those of the film's equilibria with its two neighbouring solids. In rev-vdW-DF2's tests of this slab with Cl, CO and an adatom, a finer k-mesh than the energies' moved an energy of adsorption by up to 0.03 eV (1.5%), a wider cell (where the site was the same) by 0.02 eV (1.1%), and more held layers by 0.04 eV (2.2%), where the percentages are of those energies' mean size. The film is taken to be this form of the crystal, though it may grow in another, or be amorphous.", "method": "Plane-wave PAW DFT in our DFT code. rev-vdW-DF2 made the structures and vibrations, from starts that learned potentials proposed, and r²SCAN+rVV10, optB88-vdW and RPBE are single points on those structures. optB88-vdW is close kin to rev-vdW-DF2, so their agreement shows little, and RPBE has no dispersion, so it binds large fragments too weakly. A star marks what is adsorbed. Each fragment is alone in its cell on a clean face, where a film that grows is crowded and rough. Energies are electronic, with no zero-point energy unless they say so. The slab is Ru32Si32, with its lowest 32 atoms held, in a cell of 0.97 nm² by 25 Å, with a dipole correction. Its k-mesh is 2×2 shifted for structures and 3×3 for energies, which are extrapolated from a Gaussian smearing of 0.2 eV. Each energy had a search for lower electronic states. rev-vdW-DF2's also tested for a magnet, and the other methods have spin only where it found one. Wavenumbers are with the slab held still, so by the reduced mass the stretch of a bond to one of its atoms is too low, by up to about half where that atom is much the lighter. Reactants and products are each at their lowest found, and apart, from runs that aren't among those timed here. Atoms count as bonded within 1.22 times the sum of their covalent radii plus 0.1 Å, and hollows of different stacking aren't told apart.", "search": "The learned potential PET-MAD began 18 scans and 40 guesses with the bonds half made, and refined the lowest, which it also tried at 24 other places. Another learned potential climbed from 32 copies of the lowest tops. DFT tried 2 of the lowest paths, and a lower one may exist. Moves between sites and conformers are taken to be faster than the step. One calculator jumped between all these structures, which is the likely cause of any warning on its trajectory's energy.", "known_errors": ["Against 15 barriers of small molecules on Ru, Rh, Ir and NiAl, derived from measurements (three are those of functionals that match molecular beams, one of them RPBE), the mean absolute error was 0.41 eV (46% of the mean size) in rev-vdW-DF2, 0.50 (55%) in r²SCAN+rVV10, 0.35 (39%) in optB88-vdW and 0.16 (18%) in RPBE. On average rev-vdW-DF2 put the 7 from the gas 0.56 eV (77%) too low, the 5 splittings on the surface 0.29 eV (31%) too low and the 3 recombinations 0.28 eV (22%) too high. In rev-vdW-DF2, 29 differences between them of over 0.2 eV (0.87 on average) were 58% off, and 86% had the right sign. So rev-vdW-DF2 missed our pass mark (0.2 eV and 25%, with differences under 50% off and 85% right in sign). RPBE met it. Trends between faces are barely tested. No measured case had a halogen, a precursor or a large ligand, or was on Mo or a silicide.", "In all 26 whole reactions that were checked against tabulated enthalpies (of metal halides, carbonyls and RuO₄), all four methods put the way from the gaseous precursor to the film too far uphill, by a mean 1.6 to 1.9 eV a molecule (47% to 57% of the mean size). Their spread doesn't show this error, and how it's shared among the steps is unknown.", "A random 162 steps were searched again on PET-MAD alone, about three times as hard and from another seed. In rev-vdW-DF2 its top was over 0.1 eV lower (about 14% of a typical barrier) in 24, and that much higher in 11. Only 10 of the lower ones were converged saddles that lead to the products, and those were at most 0.5 eV lower.", "As a test of the program alone, VASP made r²SCAN+rVV10 single points on the same structures for 1099 steps of smaller fragments without spin. Its barriers differed from our DFT code's by a mean 0.004 eV (0.6% of their mean size), and by at most 0.03."], "outcome": "The top is a saddle that was converged on DFT's forces, with a negative curvature along its mode. DFT relaxations from its two sides gave the structures before and after it. Those could stop at 0.05 eV/Å, so either may be a shelf and no true minimum.", "top_above_the_reactants_eV": {"rev-vdW-DF2": 0.91, "r²SCAN+rVV10": 0.99, "optB88-vdW": 0.95, "RPBE": 1.06, "range": "0.15 eV, 15% of their mean size (0.08 eV without RPBE)"}, "reaction_energy_eV": {"rev-vdW-DF2": 0.66, "r²SCAN+rVV10": 0.72, "optB88-vdW": 0.65, "RPBE": 0.24, "range": "0.48 eV, 85% of their mean size (0.07 eV without RPBE)", "signs": "agree"}, "rates": {"about": "By transition-state theory, at kT/h over the highest in free energy of the top and the two sides, with no tunnelling, diffusion or count of equivalent paths. Where two fragments meet, a constant is per site, and is to be multiplied by both coverages. The adsorbate's atoms vibrate harmonically on a rigid slab, with imaginary modes and those under 50 cm⁻¹ raised to that, which understates the entropy of what is loosely bound.", "°C": [200, 300, 400], "forward": {"rev-vdW-DF2_zero_point_change_to_the_top_eV": -0.03, "rev-vdW-DF2_prefactor_over_the_top_at_300_°C_per_s": "2.2e+12", "log10_rate_constant_per_s": {"rev-vdW-DF2": [3.0, 4.6, 5.8], "r²SCAN+rVV10": [2.1, 3.9, 5.2], "optB88-vdW": [2.6, 4.3, 5.5], "RPBE": [1.3, 3.3, 4.6], "range": [1.7, 1.3, 1.2], "range_without_RPBE": [0.9, 0.7, 0.6]}}, "backward": {"rev-vdW-DF2_zero_point_change_to_the_top_eV": 0.02, "rev-vdW-DF2_prefactor_over_the_top_at_300_°C_per_s": "1.2e+11", "log10_rate_constant_per_s": {"rev-vdW-DF2": [8.3, 8.7, 9.1], "r²SCAN+rVV10": [8.0, 8.5, 8.9], "optB88-vdW": [7.7, 8.3, 8.7], "RPBE": [2.1, 3.7, 4.7], "range": [6.2, 5.0, 4.4], "range_without_RPBE": [0.6, 0.4, 0.4]}}}, "in_rev-vdW-DF2": {"apart": {"Ru(Me-amd)(CO)*": "Ru to 2 Ru and 2 Si; N to 1 Ru (×2)", "Ru(Me-amd)*": "Ru to 2 Ru and 2 Si", "CO*": "C to 1 Ru"}, "along_the_path": {"before": {"eV_against_the_top_on_the_structures_mesh": -0.89, "parting_Ru1–C17_Å": 1.87, "bonded": "Ru to 2 Ru and 2 Si; N to 1 Ru (×2)"}, "top": {"eV_against_the_top_on_the_structures_mesh": 0.0, "parting_Ru1–C17_Å": 2.42, "bonded": "Ru to 2 Ru and 2 Si; N to 1 Ru (×2); C to 1 Ru"}, "after": {"eV_against_the_top_on_the_structures_mesh": -0.16, "parting_Ru1–C17_Å": 3.52, "bonded": "Ru to 2 Ru and 2 Si; N to 1 Ru (×2); C to 1 Ru"}}, "at_the_top": {"bonds_to_the_slab_Å": {"Ru1–Si(s)": [2.21, 2.34], "Ru1–Ru(s)": [2.68, 2.74], "N6–Ru(s)": [2.17], "N12–Ru(s)": [2.15], "C17–Ru(s)": [1.91]}, "own_bonds_Å": {"Ru1–N6": 2.17, "C2–N6": 1.49, "N6–C7": 1.4, "C7–C8": 1.51, "C7–N12": 1.31, "N12–C13": 1.47, "Ru1–C17": 2.42, "C17–O18": 1.2}, "bader_charge_e": -1.17, "bader_charges_e": {"Ru1": -0.38, "C2": 0.29, "N6": -1.01, "C7": 0.95, "C8": 0.02, "N12": -1.09, "C13": 0.31, "C17": 0.7, "O18": -1.14}, "work_function_eV": {"clean": 5.14, "with_it": 3.78}, "d_band_centre_of_the_bonded_atoms_when_clean_eV": -1.33, "largest_move_of_a_slab_atom_Å": 0.33, "wavenumbers_cm-1": "110i 48 84 101 105 111 137 140 159 185 197 209 226 233 253 274 365 385 387 396 468 523 555 616 797 947 993 1002 1069 1078 1087 1097 1127 1261 1348 1375 1393 1406 1415 1429 1434 1447 1469 1513 1717 2900 2909 2948 2979 2980 3015 3028 3033 3063", "structure_Å": "Ru1 0.00 0.00 1.51; C2 -1.81 1.96 2.97; H3 -2.81 2.40 3.15; H4 -1.20 2.68 2.41; H5 -1.32 1.78 3.94; N6 -1.94 0.72 2.16; C7 -2.65 -0.30 2.79; C8 -2.49 -0.43 4.29; H9 -2.50 -1.49 4.59; H10 -1.54 0.00 4.62; H11 -3.30 0.07 4.83; N12 -3.40 -1.15 2.13; C13 -4.09 -2.19 2.91; H14 -4.59 -1.77 3.79; H15 -4.85 -2.66 2.28; H16 -3.38 -2.98 3.22; C17 2.34 0.54 1.78; O18 1.97 0.33 2.89; Si(s) -1.05 -1.50 0.05; Si(s) 0.56 1.31 -0.18; Ru(s) -2.03 1.08 0.02; Ru(s) 1.50 -1.51 -0.13; Ru(s) -3.58 -1.32 -0.01; Ru(s) 3.12 0.91 0.07"}}, "run_times": ["a search for a fragment's poses with the learned potential PET-MAD (82 atoms): 1,096 s on 16 vCPUs (Intel Xeon).", "a search for a step's saddles with the learned potential PET-MAD (82 atoms): 964 s on 16 vCPUs (AMD EPYC).", "rev-vdW-DF2 search for a saddle and its ends in our DFT code, with the learned potential PET-MAD choosing the steps (82 atoms): 1,607 s on 16 vCPUs (Intel Xeon).", "rev-vdW-DF2 relaxation of a slab in our DFT code (64 atoms): 22 s on 16 vCPUs (AMD EPYC).", "rev-vdW-DF2 single point on a slab in our DFT code, with a search for lower electronic states, 3 runs (64 to 82 atoms): 13 to 415 s each on 16 vCPUs (AMD EPYC, Intel Xeon).", "r²SCAN+rVV10 single point on a slab in our DFT code, with a search for lower electronic states, 2 runs (64 to 82 atoms): 79 to 105 s each on 16 vCPUs (AMD EPYC).", "optB88-vdW single point on a slab in our DFT code, with a search for lower electronic states, 2 runs (64 to 82 atoms): 22 to 121 s each on 16 vCPUs (AMD EPYC, Intel Xeon).", "RPBE single point on a slab in our DFT code, with a search for lower electronic states, 2 runs (64 to 82 atoms): 19 to 43 s each on 16 vCPUs (AMD EPYC, Intel Xeon).", "searches for saddles and their ends with a learned potential, and not DFT (82 atoms): 41 s on one shared H100.", "rev-vdW-DF2 force constants of an adsorbate by finite differences in our DFT code, 3 runs (82 atoms): 385 to 1,588 s each on 16 vCPUs (AMD EPYC, Intel Xeon)."]}